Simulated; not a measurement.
{"formula": "Cu2ZrIn", "space_group": "Fm-3m", "property": "Bader charges", "method": {"name": "r²SCAN, with Bader's analysis of the density", "program": "our DFT code", "known_error": "In our tests on over 100 crystals, our DFT code's and VASP's mean charges of an element differed by 0.01 e in the median, and by about 0.3 e at most, in perchlorates, where our DFT code's match a calculation with all the electrons."}, "notes": ["A Bader charge is not an oxidation state: in a salt it's usually smaller, and in an alloy it also counts how the atoms share the space.", "Our own script averages the atoms' charges, and gives any maximum of the density on a bond between two like atoms of a non-metal or metalloid to those atoms.", "Electrons between the atoms, as in an electride, count as an atom's unless the density has a maximum there."], "values": {"mean_charges_e": {"Cu": -0.68, "Zr": 1.45, "In": -0.08}, "mean_basin_volumes_Å3": {"Cu": 15.8, "Zr": 14.5, "In": 19.0}}, "structure": {"cell": {"a": 6.386}, "sites": [["Cu", "8c", 0.25, 0.25, 0.25], ["Zr", "4a", 0, 0, 0], ["In", "4b", 0.5, 0.5, 0.5]], "relaxed_in": "r²SCAN", "starting_structure": "a measured one from the Crystallography Open Database"}, "ground_state": {"method": "r²SCAN", "program": "our DFT code", "energy_above_hull_meV_per_atom": 0, "magnetic_order": "none"}, "run_times": {"this_property": ["Our DFT code, r²SCAN single point with Bader charges (4 atoms, 15×15×15 k-mesh): 6 s on 4 vCPUs (AMD EPYC)."]}}